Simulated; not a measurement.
{"material": "amorphous Sr₀.₈Si₀.₂O₁.₂ on InP", "family": "amorphous insulators on silicon, germanium and other cubic channels", "design": {"channel": "InP", "host": "Sr", "guest": "Si", "share": 0.2, "nitrogen": 0}, "what": "one periodic stack of amorphous Sr₀.₈Si₀.₂O₁.₂ and InP(001), with two interfaces", "formula": "In48Sr52O90P40Si13", "method": "A stack is periodic, with two abrupt interfaces on InP(001), and has no native oxide, interlayer, hydrogen or fixed charge. Both of the channel's faces end in In. The insulator has just enough extra anions to take the electrons of the faces' cut bonds. The insulator was melted and quenched between the faces by the learned potential PET-MAD, with every mass set to 25 u, under restraints that keep the channel whole, its back bonds free of anions, the anions apart and the film unpolarised. Then r²SCAN relaxed it for up to about eight steps at one k-point, with the channel's inner planes held, and lined up the two sides by the potentials at their atoms. The insulator's edges are medians over 6 cells of the glass alone, which PET-MAD quenched and r²SCAN relaxed. They are from PBE0 with 1/ε∞ of exact exchange, in one snapshot of PET-MAD's zero-point and 300 K vibrations. The channel's edges are HSE06's at r²SCAN's lattice, with the valence edge raised as spin–orbit coupling raises r²SCAN's. The code is our DFT code, but for the channel's lattice and spin–orbit shift and the glass's ε∞, which are VASP's.", "check_against_measurements": {"summary": "This method failed its check, against internal photoemission from one group on 12 channels and photoemission from seven groups on silicon. Between channels, a change in the insulator's conduction edge over the channel's valence edge was 0.68 eV off (root mean square), where 0.5 was allowed and predicting no change gives 0.70. A change of insulator was 0.69 eV off for electrons, against 0.64, and 0.87 for holes, against 0.92. Without silica, both were about twice as far off as predicting no change. Against internal photoemission, the conduction edges of insulators other than silica lay 0.5 eV too low on silicon, on average, and 0.5 eV too high on germanium. Barriers for holes were 0.7 eV too high on average, and Al₂O₃'s and HfO₂'s on silicon 0.9 to 2.3 eV too high. Nine of the alloy channels weren't compared, SiGe among them. The channel's gap, which the barrier for electrons subtracts, is unchecked, as are the density, the permittivity and the bonds.", "properties": {}}, "caveats": ["The potential feels no long-range field, and it sets where the ions near the interface end up, and so the interface's dipole. Melting eight pairs again in r²SCAN moved their mean barriers by up to 0.7 eV, and the standard errors leave that out.", "A stack has a gap if r²SCAN gives it over 0.3 eV at its one k-point. The others are averaged in, and the mean is unsound if they are the majority.", "By our own rule, a cell is partly crystallised if its cations' strongest Bragg peak is over half a perfect crystal's. Glassy ones have 0.15 to 0.4 of it, and some lie between.", "The hybrid's gaps of these glasses can miss those of real films by about 2 eV either way. Silica's is 9.9 eV against a measured 8.9 (Afanas'ev and Stesmans, 2000)."], "this_stack": {"electron_barrier_ev": 2.296, "hole_barrier_ev": 1.463, "r2scan_gap_at_one_k_point_ev": 1.666}, "mean_of_all_stacks": {"electron_barrier_ev": 2.122, "hole_barrier_ev": 1.636, "percent_with_a_gap": 100.0}, "partly_crystallised": false, "strongest_bragg_peak_of_the_cations": 0.396, "mean_atom_of_the_channel_faces": {"bonds_to_insulator_anions": 2.188, "bonds_to_insulator_cations": 0.0, "bonds_along_the_face": 0.0, "share_with_under_four_bonds": 0.062}, "largest_force_left_ev_angstrom": 0.053, "quench_ps": 13.8, "structure_from_learned_potential": {"lattice_angstrom": [[11.81, 0.0, 0.0], [0.0, 11.81, 0.0], [0.0, 0.0, 36.478]], "sites_fractional": [["In", 0.9899, 0.9815, 0.4069], ["In", 0.2387, 0.2486, 0.3918], ["In", 0.9749, 0.5182, 0.4151], ["In", 0.2458, 0.7404, 0.4055], ["In", 0.4703, 0.9553, 0.4049], ["In", 0.7847, 0.2747, 0.4047], ["In", 0.5342, 0.5363, 0.4107], ["In", 0.7685, 0.734, 0.4098], ["P", 0.1132, 0.3943, 0.3655], ["P", 0.3781, 0.1153, 0.3646], ["P", 0.1253, 0.8713, 0.3655], ["P", 0.3815, 0.6207, 0.3675], ["P", 0.6293, 0.3821, 0.3692], ["P", 0.8849, 0.1251, 0.3657], ["P", 0.6275, 0.8655, 0.3677], ["P", 0.8762, 0.6211, 0.3616], ["In", 0.0025, 0.2535, 0.3239], ["In", 0.2467, 0.9967, 0.3231], ["In", 0.9997, 0.7495, 0.3234], ["In", 0.2517, 0.5022, 0.3243], ["In", 0.5051, 0.2532, 0.3254], ["In", 0.7482, 0.9996, 0.3264], ["In", 0.5015, 0.7501, 0.3247], ["In", 0.7483, 0.4988, 0.3234], ["P", 0.125, 0.125, 0.2833], ["P", 0.375, 0.375, 0.2833], ["P", 0.125, 0.625, 0.2833], ["P", 0.375, 0.875, 0.2833], ["P", 0.625, 0.125, 0.2833], ["P", 0.875, 0.375, 0.2833], ["P", 0.625, 0.625, 0.2833], ["P", 0.875, 0.875, 0.2833], ["In", 0.0, 0.0, 0.2428], ["In", 0.25, 0.25, 0.2428], ["In", 0.0, 0.5, 0.2428], ["In", 0.25, 0.75, 0.2428], ["In", 0.5, 0.0, 0.2428], ["In", 0.75, 0.25, 0.2428], ["In", 0.5, 0.5, 0.2428], ["In", 0.75, 0.75, 0.2428], ["P", 0.125, 0.375, 0.2023], ["P", 0.375, 0.125, 0.2023], ["P", 0.125, 0.875, 0.2023], ["P", 0.375, 0.625, 0.2023], ["P", 0.625, 0.375, 0.2023], ["P", 0.875, 0.125, 0.2023], ["P", 0.625, 0.875, 0.2023], ["P", 0.875, 0.625, 0.2023], ["In", 0.0, 0.25, 0.1619], ["In", 0.25, 0.0, 0.1619], ["In", 0.0, 0.75, 0.1619], ["In", 0.25, 0.5, 0.1619], ["In", 0.5, 0.25, 0.1619], ["In", 0.75, 0.0, 0.1619], ["In", 0.5, 0.75, 0.1619], ["In", 0.75, 0.5, 0.1619], ["P", 0.125, 0.125, 0.1214], ["P", 0.375, 0.375, 0.1214], ["P", 0.125, 0.625, 0.1214], ["P", 0.375, 0.875, 0.1214], ["P", 0.625, 0.125, 0.1214], ["P", 0.875, 0.375, 0.1214], ["P", 0.625, 0.625, 0.1214], ["P", 0.875, 0.875, 0.1214], ["In", 0.9956, 0.002, 0.0805], ["In", 0.2426, 0.2577, 0.0816], ["In", 0.9997, 0.4993, 0.0799], ["In", 0.2479, 0.7527, 0.0818], ["In", 0.5079, 0.9961, 0.0811], ["In", 0.7486, 0.2496, 0.0787], ["In", 0.5026, 0.5021, 0.081], ["In", 0.7464, 0.7535, 0.0784], ["P", 0.1153, 0.3686, 0.0379], ["P", 0.3837, 0.1392, 0.0451], ["P", 0.1258, 0.8796, 0.0409], ["P", 0.3689, 0.6241, 0.0415], ["P", 0.6428, 0.3935, 0.0376], ["P", 0.8791, 0.1216, 0.0356], ["P", 0.6365, 0.8885, 0.0364], ["P", 0.8862, 0.6318, 0.0364], ["In", 0.0125, 0.2274, 0.9905], ["In", 0.2526, 0.0188, 0.0079], ["In", 0.0293, 0.7447, 0.9961], ["In", 0.2318, 0.5085, 0.0015], ["In", 0.4757, 0.2961, 0.0083], ["In", 0.8448, 0.0038, 0.9775], ["In", 0.4764, 0.7764, 0.009], ["In", 0.8104, 0.4858, 0.9926], ["O", 0.3625, 0.4051, 0.9791], ["Sr", 0.4032, 0.6804, 0.83], ["Sr", 0.2364, 0.3009, 0.5546], ["O", 0.124, 0.4214, 0.5113], ["O", 0.912, 0.395, 0.6907], ["O", 0.3608, 0.1982, 0.6019], ["Sr", 0.346, 0.8061, 0.9245], ["Sr", 0.1719, 0.8847, 0.8407], ["O", 0.1998, 0.3976, 0.693], ["O", 0.7372, 0.7162, 0.8801], ["Sr", 0.0654, 0.5384, 0.5599], ["O", 0.8946, 0.1428, 0.5253], ["O", 0.3786, 0.0344, 0.9215], ["Sr", 0.2687, 0.0698, 0.4738], ["Sr", 0.321, 0.462, 0.7422], ["Sr", 0.1508, 0.43, 0.8238], ["Sr", 0.446, 0.8367, 0.4986], ["Sr", 0.7391, 0.5982, 0.4939], ["Sr", 0.2866, 0.145, 0.8012], ["O", 0.9146, 0.1321, 0.7731], ["O", 0.9305, 0.3957, 0.7643], ["O", 0.9305, 0.1256, 0.9424], ["O", 0.4163, 0.3564, 0.5216], ["O", 0.8374, 0.901, 0.7204], ["Sr", 0.0502, 0.166, 0.6329], ["Sr", 0.7247, 0.2768, 0.9455], ["O", 0.2164, 0.4128, 0.8919], ["Sr", 0.1155, 0.6231, 0.8992], ["Sr", 0.0362, 0.2535, 0.4831], ["O", 0.0803, 0.0126, 0.7991], ["O", 0.1349, 0.6243, 0.9705], ["O", 0.7023, 0.5296, 0.6064], ["O", 0.6546, 0.2613, 0.5812], ["O", 0.9866, 0.7466, 0.5382], ["Sr", 0.8309, 0.1169, 0.7036], ["O", 0.5885, 0.7617, 0.8251], ["Sr", 0.045, 0.0125, 0.5393], ["Si", 0.8478, 0.4271, 0.7295], ["O", 0.5361, 0.3793, 0.6496], ["Sr", 0.0968, 0.0024, 0.925], ["O", 0.6861, 0.7718, 0.6509], ["Sr", 0.0372, 0.8053, 0.6077], ["Sr", 0.5636, 0.2304, 0.7414], ["O", 0.7716, 0.693, 0.562], ["Sr", 0.4936, 0.1422, 0.5483], ["Sr", 0.5388, 0.4314, 0.5767], ["O", 0.117, 0.9922, 0.6011], ["O", 0.6473, 0.1187, 0.505], ["Sr", 0.3202, 0.3805, 0.6402], ["O", 0.3504, 0.4775, 0.8374], ["O", 0.2175, 0.2568, 0.4459], ["O", 0.3957, 0.5587, 0.6054], ["Sr", 0.5453, 0.9848, 0.8173], ["O", 0.5202, 0.2597, 0.4655], ["O", 0.9752, 0.4817, 0.858], ["Sr", 0.8479, 0.717, 0.6863], ["Sr", 0.5386, 0.1683, 0.6379], ["O", 0.6036, 0.6729, 0.7177], ["Sr", 0.7689, 0.0817, 0.5852], ["Sr", 0.2626, 0.747, 0.6687], ["Sr", 0.6636, 0.5897, 0.7777], ["O", 0.1518, 0.8224, 0.9039], ["Sr", 0.0567, 0.5027, 0.6583], ["O", 0.6765, 0.4459, 0.822], ["O", 0.0391, 0.1125, 0.694], ["Si", 0.7173, 0.7776, 0.8406], ["Si", 0.8568, 0.7924, 0.5438], ["O", 0.5695, 0.0134, 0.5938], ["O", 0.3907, 0.623, 0.7007], ["Sr", 0.728, 0.7689, 0.9416], ["O", 0.7043, 0.1539, 0.438], ["O", 0.829, 0.5642, 0.7333], ["O", 0.8009, 0.8165, 0.5041], ["O", 0.1314, 0.3964, 0.6066], ["O", 0.4499, 0.4686, 0.4572], ["O", 0.4294, 0.1246, 0.8548], ["Sr", 0.8135, 0.0114, 0.4791], ["O", 0.7118, 0.5066, 0.9461], ["Sr", 0.0571, 0.9226, 0.7148], ["O", 0.8652, 0.8721, 0.4274], ["O", 0.5281, 0.7347, 0.956], ["O", 0.2742, 0.7771, 0.7794], ["O", 0.7441, 0.9154, 0.8403], ["O", 0.1663, 0.1523, 0.5211], ["Sr", 0.7699, 0.5018, 0.876], ["O", 0.3714, 0.9789, 0.7766], ["O", 0.1361, 0.6308, 0.4354], ["O", 0.6268, 0.1656, 0.8005], ["Si", 0.0147, 0.1331, 0.8043], ["O", 0.7817, 0.2828, 0.8853], ["O", 0.1613, 0.5675, 0.7696], ["O", 0.0434, 0.9999, 0.4612], ["O", 0.7147, 0.9866, 0.9396], ["O", 0.8497, 0.4912, 0.5509], ["O", 0.1654, 0.1345, 0.9729], ["O", 0.2252, 0.7082, 0.5942], ["Sr", 0.3365, 0.2499, 0.9301], ["O", 0.9099, 0.3593, 0.9674], ["Si", 0.5948, 0.1434, 0.4648], ["O", 0.3649, 0.899, 0.9861], ["O", 0.5292, 0.2217, 0.9603], ["Sr", 0.6304, 0.8919, 0.6995], ["Sr", 0.0709, 0.2787, 0.729], ["Sr", 0.6085, 0.8187, 0.5948], ["Si", 0.5028, 0.3808, 0.4879], ["Sr", 0.3189, 0.9801, 0.5906], ["O", 0.8587, 0.8975, 0.5718], ["Sr", 0.002, 0.7677, 0.4689], ["Sr", 0.8836, 0.9055, 0.7853], ["O", 0.4529, 0.8135, 0.7379], ["Sr", 0.7489, 0.3505, 0.643], ["O", 0.4447, 0.3979, 0.8975], ["O", 0.8462, 0.1724, 0.6372], ["O", 0.2199, 0.0695, 0.8721], ["Sr", 0.2409, 0.4614, 0.4629], ["O", 0.2579, 0.8929, 0.7161], ["Sr", 0.5042, 0.5312, 0.9463], ["O", 0.7325, 0.3511, 0.7325], ["O", 0.6211, 0.4287, 0.5045], ["O", 0.4578, 0.6057, 0.7692], ["Sr", 0.7923, 0.0741, 0.8804], ["Si", 0.4746, 0.6755, 0.7316], ["Sr", 0.794, 0.281, 0.8054], ["O", 0.511, 0.0375, 0.454], ["O", 0.4301, 0.7224, 0.5538], ["Sr", 0.7704, 0.3033, 0.5294], ["O", 0.9244, 0.8499, 0.9642], ["Sr", 0.9816, 0.302, 0.8927], ["O", 0.1683, 0.674, 0.8313], ["O", 0.8784, 0.6254, 0.4485], ["O", 0.3758, 0.9044, 0.8618], ["O", 0.9203, 0.6016, 0.6111], ["Si", 0.3634, 0.6881, 0.5917], ["O", 0.3495, 0.858, 0.4353], ["O", 0.4171, 0.7754, 0.6234], ["Si", 0.1613, 0.6937, 0.7867], ["O", 0.0489, 0.7655, 0.7761], ["Si", 0.339, 0.4725, 0.8818], ["O", 0.9028, 0.3634, 0.4358], ["Si", 0.8128, 0.5743, 0.5846], ["Sr", 0.9412, 0.5829, 0.7933], ["Sr", 0.5118, 0.3213, 0.8321], ["O", 0.1047, 0.239, 0.7982], ["Si", 0.3532, 0.0338, 0.8777], ["O", 0.631, 0.6555, 0.4379], ["Si", 0.3341, 0.8748, 0.7516], ["O", 0.6182, 0.0954, 0.6957], ["Sr", 0.5294, 0.0215, 0.9649], ["O", 0.3898, 0.2945, 0.7733], ["O", 0.3459, 0.6024, 0.8987], ["Sr", 0.557, 0.5969, 0.6549], ["O", 0.3657, 0.9863, 0.5264], ["O", 0.9559, 0.1463, 0.8452], ["O", 0.0553, 0.7491, 0.6709], ["O", 0.8025, 0.7208, 0.8099]]}, "structure_after_r2scan": {"lattice_angstrom": [[11.81, 0.0, 0.0], [0.0, 11.81, 0.0], [0.0, 0.0, 36.478]], "sites_fractional": [["In", 0.9864, 0.9747, 0.4072], ["In", 0.2389, 0.2469, 0.3931], ["In", 0.9721, 0.513, 0.415], ["In", 0.2424, 0.7347, 0.4051], ["In", 0.464, 0.9525, 0.405], ["In", 0.7815, 0.2698, 0.404], ["In", 0.5291, 0.5333, 0.41], ["In", 0.7661, 0.7276, 0.4101], ["P", 0.1137, 0.3927, 0.366], ["P", 0.3757, 0.1136, 0.3644], ["P", 0.1241, 0.869, 0.3653], ["P", 0.3806, 0.6204, 0.3663], ["P", 0.6279, 0.3804, 0.369], ["P", 0.8854, 0.1218, 0.3656], ["P", 0.6257, 0.8651, 0.3687], ["P", 0.8759, 0.6187, 0.3614], ["In", 0.0027, 0.2525, 0.3243], ["In", 0.2454, 0.9957, 0.3232], ["In", 0.9983, 0.7481, 0.3235], ["In", 0.2509, 0.5008, 0.3243], ["In", 0.5037, 0.2518, 0.3256], ["In", 0.7463, 0.998, 0.3268], ["In", 0.502, 0.7509, 0.3248], ["In", 0.7469, 0.4974, 0.3235], ["P", 0.125, 0.125, 0.2833], ["P", 0.375, 0.375, 0.2833], ["P", 0.125, 0.625, 0.2833], ["P", 0.375, 0.875, 0.2833], ["P", 0.625, 0.125, 0.2833], ["P", 0.875, 0.375, 0.2833], ["P", 0.625, 0.625, 0.2833], ["P", 0.875, 0.875, 0.2833], ["In", 0.0, 0.0, 0.2428], ["In", 0.25, 0.25, 0.2428], ["In", 0.0, 0.5, 0.2428], ["In", 0.25, 0.75, 0.2428], ["In", 0.5, 0.0, 0.2428], ["In", 0.75, 0.25, 0.2428], ["In", 0.5, 0.5, 0.2428], ["In", 0.75, 0.75, 0.2428], ["P", 0.125, 0.375, 0.2023], ["P", 0.375, 0.125, 0.2023], ["P", 0.125, 0.875, 0.2023], ["P", 0.375, 0.625, 0.2023], ["P", 0.625, 0.375, 0.2023], ["P", 0.875, 0.125, 0.2023], ["P", 0.625, 0.875, 0.2023], ["P", 0.875, 0.625, 0.2023], ["In", 0.0, 0.25, 0.1619], ["In", 0.25, 0.0, 0.1619], ["In", 0.0, 0.75, 0.1619], ["In", 0.25, 0.5, 0.1619], ["In", 0.5, 0.25, 0.1619], ["In", 0.75, 0.0, 0.1619], ["In", 0.5, 0.75, 0.1619], ["In", 0.75, 0.5, 0.1619], ["P", 0.125, 0.125, 0.1214], ["P", 0.375, 0.375, 0.1214], ["P", 0.125, 0.625, 0.1214], ["P", 0.375, 0.875, 0.1214], ["P", 0.625, 0.125, 0.1214], ["P", 0.875, 0.375, 0.1214], ["P", 0.625, 0.625, 0.1214], ["P", 0.875, 0.875, 0.1214], ["In", 0.9949, 0.0014, 0.0804], ["In", 0.2429, 0.2568, 0.0815], ["In", 0.9994, 0.4988, 0.0795], ["In", 0.2471, 0.753, 0.0816], ["In", 0.5088, 0.9952, 0.0806], ["In", 0.7488, 0.2485, 0.0786], ["In", 0.503, 0.5014, 0.0808], ["In", 0.7475, 0.7526, 0.078], ["P", 0.1137, 0.366, 0.0377], ["P", 0.3825, 0.1373, 0.0453], ["P", 0.1228, 0.878, 0.0404], ["P", 0.3666, 0.6217, 0.0419], ["P", 0.6406, 0.3916, 0.0373], ["P", 0.8741, 0.1178, 0.0361], ["P", 0.6357, 0.8862, 0.0355], ["P", 0.8844, 0.6291, 0.0366], ["In", 0.0083, 0.2258, 0.9916], ["In", 0.2504, 0.0181, 0.0079], ["In", 0.0249, 0.7416, 0.9955], ["In", 0.2299, 0.5067, 0.0015], ["In", 0.4733, 0.2937, 0.0077], ["In", 0.8379, 0.9988, 0.9773], ["In", 0.473, 0.7733, 0.0084], ["In", 0.8016, 0.4848, 0.9923], ["O", 0.3608, 0.4042, 0.9791], ["Sr", 0.3875, 0.6676, 0.8296], ["Sr", 0.2257, 0.2926, 0.5546], ["O", 0.1108, 0.4113, 0.5119], ["O", 0.8935, 0.3802, 0.6891], ["O", 0.3539, 0.1922, 0.6], ["Sr", 0.3318, 0.7969, 0.9253], ["Sr", 0.1539, 0.8741, 0.8419], ["O", 0.1863, 0.383, 0.6935], ["O", 0.7177, 0.7042, 0.8785], ["Sr", 0.0512, 0.5259, 0.5611], ["O", 0.8847, 0.1345, 0.524], ["O", 0.3621, 0.0277, 0.922], ["Sr", 0.2601, 0.0598, 0.4737], ["Sr", 0.3074, 0.4464, 0.743], ["Sr", 0.136, 0.4191, 0.8242], ["Sr", 0.4311, 0.8172, 0.4982], ["Sr", 0.7342, 0.5902, 0.4937], ["Sr", 0.2721, 0.1335, 0.8013], ["O", 0.9029, 0.1239, 0.7706], ["O", 0.9217, 0.3879, 0.7623], ["O", 0.931, 0.1268, 0.9464], ["O", 0.403, 0.3505, 0.5182], ["O", 0.8215, 0.8872, 0.7196], ["Sr", 0.0368, 0.1537, 0.6317], ["Sr", 0.7286, 0.2417, 0.9492], ["O", 0.2056, 0.4036, 0.893], ["Sr", 0.1053, 0.6114, 0.8991], ["Sr", 0.0276, 0.2452, 0.4829], ["O", 0.0606, 0.0022, 0.8012], ["O", 0.1329, 0.6223, 0.9703], ["O", 0.6842, 0.5217, 0.6052], ["O", 0.6432, 0.2506, 0.5803], ["O", 0.971, 0.7323, 0.5374], ["Sr", 0.817, 0.1021, 0.7016], ["O", 0.5717, 0.7498, 0.8229], ["Sr", 0.034, 0.0038, 0.5386], ["Si", 0.8338, 0.4147, 0.7284], ["O", 0.5253, 0.3654, 0.648], ["Sr", 0.0864, 0.996, 0.9267], ["O", 0.6622, 0.7609, 0.6504], ["Sr", 0.0245, 0.7914, 0.6065], ["Sr", 0.5575, 0.2098, 0.745], ["O", 0.7562, 0.6868, 0.5618], ["Sr", 0.4835, 0.1306, 0.5469], ["Sr", 0.523, 0.4193, 0.5762], ["O", 0.1062, 0.9791, 0.6001], ["O", 0.6383, 0.1205, 0.5034], ["Sr", 0.3076, 0.3678, 0.6405], ["O", 0.3364, 0.4651, 0.8375], ["O", 0.2106, 0.2513, 0.4467], ["O", 0.3843, 0.5505, 0.6072], ["Sr", 0.5249, 0.9664, 0.8179], ["O", 0.5177, 0.2628, 0.4619], ["O", 0.963, 0.4702, 0.8575], ["Sr", 0.8296, 0.7028, 0.6837], ["Sr", 0.5274, 0.1559, 0.6378], ["O", 0.5867, 0.6587, 0.7175], ["Sr", 0.755, 0.0687, 0.5838], ["Sr", 0.2472, 0.7353, 0.6684], ["Sr", 0.6481, 0.5761, 0.7769], ["O", 0.1366, 0.8129, 0.9053], ["Sr", 0.0434, 0.4895, 0.6587], ["O", 0.6648, 0.435, 0.8222], ["O", 0.0242, 0.0967, 0.6925], ["Si", 0.7, 0.7646, 0.8389], ["Si", 0.8436, 0.784, 0.5433], ["O", 0.5557, 0.0017, 0.5926], ["O", 0.3742, 0.6084, 0.7], ["Sr", 0.7207, 0.7546, 0.9402], ["O", 0.6985, 0.1479, 0.4361], ["O", 0.8122, 0.5514, 0.7314], ["O", 0.7876, 0.8104, 0.5037], ["O", 0.1165, 0.3779, 0.6074], ["O", 0.4432, 0.4696, 0.4563], ["O", 0.413, 0.115, 0.8549], ["Sr", 0.8027, 0.0048, 0.4784], ["O", 0.7118, 0.5368, 0.947], ["Sr", 0.0394, 0.9057, 0.7132], ["O", 0.862, 0.8662, 0.4273], ["O", 0.5189, 0.7331, 0.9548], ["O", 0.2601, 0.7677, 0.7802], ["O", 0.7265, 0.9019, 0.8387], ["O", 0.1581, 0.1428, 0.5212], ["Sr", 0.7589, 0.4913, 0.8768], ["O", 0.3582, 0.9685, 0.7755], ["O", 0.1349, 0.6267, 0.4357], ["O", 0.6274, 0.1475, 0.8081], ["Si", 0.9977, 0.1244, 0.8035], ["O", 0.7685, 0.2804, 0.8887], ["O", 0.1488, 0.5576, 0.7702], ["O", 0.0391, 0.9898, 0.4617], ["O", 0.7095, 0.0082, 0.9385], ["O", 0.8347, 0.4836, 0.5509], ["O", 0.1636, 0.1336, 0.9734], ["O", 0.1985, 0.6733, 0.5914], ["Sr", 0.3264, 0.2445, 0.9315], ["O", 0.8985, 0.3561, 0.9688], ["Si", 0.5879, 0.1437, 0.4628], ["O", 0.3596, 0.8944, 0.9865], ["O", 0.5225, 0.2153, 0.9602], ["Sr", 0.6148, 0.8775, 0.7008], ["Sr", 0.0551, 0.2618, 0.7282], ["Sr", 0.5838, 0.8045, 0.5947], ["Si", 0.4947, 0.3788, 0.4863], ["Sr", 0.3077, 0.9737, 0.5899], ["O", 0.8524, 0.8895, 0.5709], ["Sr", 0.9982, 0.7609, 0.4695], ["Sr", 0.868, 0.895, 0.7847], ["O", 0.4349, 0.7996, 0.7367], ["Sr", 0.7373, 0.3389, 0.6396], ["O", 0.4346, 0.3904, 0.8975], ["O", 0.8309, 0.1583, 0.6358], ["O", 0.2027, 0.0597, 0.8724], ["Sr", 0.2359, 0.4557, 0.4661], ["O", 0.2398, 0.8801, 0.7164], ["Sr", 0.5011, 0.527, 0.9446], ["O", 0.7207, 0.3371, 0.7349], ["O", 0.6106, 0.4247, 0.5049], ["O", 0.4407, 0.5923, 0.7688], ["Sr", 0.7495, 0.0826, 0.8692], ["Si", 0.4574, 0.6616, 0.7311], ["Sr", 0.7878, 0.2799, 0.8035], ["O", 0.5009, 0.04, 0.4529], ["O", 0.4017, 0.6979, 0.5506], ["Sr", 0.7592, 0.2951, 0.5289], ["O", 0.9165, 0.846, 0.964], ["Sr", 0.9677, 0.2894, 0.8932], ["O", 0.1558, 0.664, 0.832], ["O", 0.8752, 0.619, 0.4484], ["O", 0.3596, 0.8959, 0.8625], ["O", 0.9014, 0.5927, 0.6118], ["Si", 0.3381, 0.6716, 0.5897], ["O", 0.3444, 0.8534, 0.4349], ["O", 0.3807, 0.7752, 0.618], ["Si", 0.1477, 0.6836, 0.7874], ["O", 0.0351, 0.7548, 0.7769], ["Si", 0.3275, 0.4629, 0.882], ["O", 0.8994, 0.3582, 0.435], ["Si", 0.7959, 0.5672, 0.5843], ["Sr", 0.927, 0.5739, 0.7916], ["Sr", 0.5011, 0.3105, 0.8336], ["O", 0.091, 0.2279, 0.7975], ["Si", 0.3363, 0.0256, 0.8782], ["O", 0.6278, 0.6497, 0.4371], ["Si", 0.3183, 0.8629, 0.7514], ["O", 0.6042, 0.0821, 0.6964], ["Sr", 0.52, 0.0145, 0.9631], ["O", 0.3843, 0.2787, 0.7742], ["O", 0.3348, 0.5937, 0.8982], ["Sr", 0.5431, 0.5778, 0.6555], ["O", 0.3575, 0.9719, 0.5255], ["O", 0.9315, 0.1459, 0.8428], ["O", 0.0404, 0.7356, 0.6702], ["O", 0.7864, 0.7083, 0.8085]]}, "definitions": "The barrier for holes is the channel's valence edge less the insulator's, and that for electrons is the insulator's conduction edge less the channel's. By our own rule, the glass's valence edge passes over one filled level for every 20 anions, which in oxides usually puts it 0.2 to 0.7 eV under the highest, and with nitrogen can put it further. Its conduction edge passes over up to as many empty levels that are spread over fewer than ten atoms.", "run_times": ["r²SCAN and HSE06 on the channel's crystal in our DFT code (8 atoms): 28 s on 16 vCPUs (AMD EPYC).", "melt, quench and vibrations of the glass with PET-MAD, 6 runs (99 atoms): 1,245 to 2,985 s each on 4 vCPUs (AMD EPYC).", "r²SCAN relaxation of the glass in our DFT code, 6 runs (99 atoms): 154 to 745 s each on 16 vCPUs (AMD EPYC, Intel Xeon).", "levels of the glass in our DFT code, once with HSE06 and twice with dielectric-dependent PBE0, 6 runs (99 atoms): 181 to 401 s each on 16 vCPUs (AMD EPYC, Intel Xeon).", "melt and quench of the insulator on the channel with PET-MAD, 10 runs (243 atoms): 553 to 802 s each on 16 vCPUs (Intel Xeon).", "r²SCAN relaxation of the stack in our DFT code, 10 runs (243 atoms): 340 to 906 s each on 16 vCPUs (AMD EPYC, Intel Xeon)."]}